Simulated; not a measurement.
{"formula": "CoCr2O4", "space_group": "Fd-3m", "property": "permittivity and refractive index", "units": {}, "notes": ["The starting structure is a measured one from the Crystallography Open Database, with 14 atoms in the primitive cell.", "The ground states with a U are in r²SCAN+U (U = 2.3 eV on Co and 1 eV on Cr) and PBE+U (U = 3.32 eV on Co and 2.8 eV on Cr).", "Each ground state has the lowest of a few collinear magnetic orders, which needn't be the real crystal's.", "A method without structure_from relaxed the crystal itself. Its time sums all of its runs on this crystal, with any search of magnetic orders. A method with structure_from starts from that ground state, whose runs its time leaves out, and so does one with relaxed_again_from, which then relaxes the crystal by its own method. Runs on elements and free atoms, which many crystals share, are mostly left out too. Machines differ, so like runs' times can differ severalfold. K-points are counted before symmetry."], "caution": "Some of these results are doubtful; see the notes after them.", "calculated": {"GGAs": [{"method": "BLYP", "program": "our DFT code", "structure_from": "BLYP", "calculation": "the dielectric response", "magnetic_order_of_its_ground_state": "ferrimagnetic", "qualified_as": {"refractive index": "of the electrons alone, at long wavelengths", "birefringence": "of the electrons alone, at long wavelengths; in size"}, "caution": "Some of these results are doubtful; see the notes after them.", "values": {"static permittivity": 18.1, "electronic permittivity": 10.7, "refractive index": 3.27, "birefringence": 0.0}, "vCPU_hours": 1.1, "longest_run": "Our DFT code, BLYP DFPT Γ-point phonons, permittivity and Born charges with their ground state (14 atoms, 6×6×6 k-mesh, 6×6×6 k-mesh for the field's response in a reduced basis, spin-polarised): 4.0 min on 16 vCPUs (AMD EPYC)", "notes_on_the_results": {"notes": ["In BLYP, whose gaps are usually too narrow, the least direct gap is only 0.87 eV, so the index and the figures that follow from it may be too large."]}}, {"method": "PBE", "program": "our DFT code", "structure_from": "PBE", "calculation": "the dielectric response", "magnetic_order_of_its_ground_state": "ferrimagnetic", "qualified_as": {"refractive index": "of the electrons alone, at long wavelengths", "birefringence": "of the electrons alone, at long wavelengths; in size"}, "caution": "Some of these results are doubtful; see the notes after them.", "values": {"static permittivity": 17.4, "electronic permittivity": 10.9, "refractive index": 3.31, "birefringence": 0.0}, "vCPU_hours": 2.0, "longest_run": "Our DFT code, PBE DFPT Γ-point phonons, permittivity and Born charges with their ground state (14 atoms, 7×7×7 k-mesh, 8×8×8 k-mesh for the field's response in a reduced basis, spin-polarised): 7.3 min on 16 vCPUs (AMD EPYC)", "notes_on_the_results": {"notes": ["In PBE, whose gaps are usually too narrow, the least direct gap is only 0.60 eV, so the index and the figures that follow from it may be too large."]}}, {"method": "PBEsol", "program": "our DFT code", "structure_from": "r²SCAN+U", "calculation": "the electrons' response", "magnetic_order_of_its_ground_state": "ferrimagnetic", "qualified_as": {"electronic permittivity": "on the structure from r²SCAN+U", "refractive index": "on the structure from r²SCAN+U, of the electrons alone, at long wavelengths", "birefringence": "on the structure from r²SCAN+U, of the electrons alone, at long wavelengths; in size"}, "values": {"electronic permittivity": 15.9, "refractive index": 3.98, "birefringence": 0.0}, "vCPU_hours": 0.19, "longest_run": "Our DFT code, PBEsol DFPT permittivity and Born charges with their ground state (14 atoms, 5×5×5 k-mesh, 8×8×8 k-mesh for the field's response in a reduced basis, spin-polarised): 41 s on 16 vCPUs (AMD EPYC)"}, {"method": "revPBE", "program": "our DFT code", "structure_from": "revPBE", "calculation": "the dielectric response", "magnetic_order_of_its_ground_state": "ferrimagnetic, undecided", "qualified_as": {"refractive index": "of the electrons alone, at long wavelengths", "birefringence": "of the electrons alone, at long wavelengths; in size"}, "caution": "Some of these results are doubtful; see the notes after them.", "values": {"static permittivity": 18.0, "electronic permittivity": 10.7, "refractive index": 3.27, "birefringence": 0.0}, "vCPU_hours": 0.48, "longest_run": "Our DFT code, revPBE DFPT Γ-point phonons, permittivity and Born charges with their ground state (14 atoms, 6×6×6 k-mesh, 6×6×6 k-mesh for the field's response in a reduced basis, spin-polarised): 1.8 min on 16 vCPUs (AMD EPYC)", "notes_on_the_results": {"notes": ["In revPBE, whose gaps are usually too narrow, the least direct gap is only 0.87 eV, so the index and the figures that follow from it may be too large."]}}, {"method": "RPBE", "program": "our DFT code", "structure_from": "RPBE", "calculation": "the dielectric response", "magnetic_order_of_its_ground_state": "ferrimagnetic", "qualified_as": {"refractive index": "of the electrons alone, at long wavelengths", "birefringence": "of the electrons alone, at long wavelengths; in size"}, "caution": "Some of these results are doubtful; see the notes after them.", "values": {"static permittivity": 17.6, "electronic permittivity": 10.3, "refractive index": 3.21, "birefringence": 0.0}, "vCPU_hours": 2.0, "longest_run": "Our DFT code, RPBE DFPT Γ-point phonons, permittivity and Born charges with their ground state (14 atoms, 6×6×6 k-mesh, 6×6×6 k-mesh for the field's response in a reduced basis, spin-polarised): 7.7 min on 16 vCPUs (Intel Xeon)", "notes_on_the_results": {"notes": ["In RPBE, whose gaps are usually too narrow, the least direct gap is only 0.89 eV, so the index and the figures that follow from it may be too large."]}}], "GGAs with dispersion forces": [{"method": "PBE+D3", "program": "our DFT code", "structure_from": "PBE+D3", "calculation": "the dielectric response", "magnetic_order_of_its_ground_state": "ferrimagnetic", "qualified_as": {"refractive index": "of the electrons alone, at long wavelengths", "birefringence": "of the electrons alone, at long wavelengths; in size"}, "caution": "Some of these results are doubtful; see the notes after them.", "values": {"static permittivity": 17.6, "electronic permittivity": 11.3, "refractive index": 3.36, "birefringence": 0.0}, "vCPU_hours": 1.9, "longest_run": "Our DFT code, PBE+D3 DFPT Γ-point phonons, permittivity and Born charges with their ground state (14 atoms, 7×7×7 k-mesh, 8×8×8 k-mesh for the field's response in a reduced basis, spin-polarised): 7.1 min on 16 vCPUs (AMD EPYC)", "notes_on_the_results": {"notes": ["In PBE+D3, whose gaps are usually too narrow, the least direct gap is only 0.57 eV, so the index and the figures that follow from it may be too large."]}}, {"method": "revPBE+D3", "program": "our DFT code", "structure_from": "revPBE+D3", "calculation": "the dielectric response", "magnetic_order_of_its_ground_state": "ferrimagnetic", "qualified_as": {"refractive index": "of the electrons alone, at long wavelengths", "birefringence": "of the electrons alone, at long wavelengths; in size"}, "caution": "Some of these results are doubtful; see the notes after them.", "values": {"static permittivity": 16.5, "electronic permittivity": 10.3, "refractive index": 3.22, "birefringence": 0.0}, "vCPU_hours": 3.3, "longest_run": "Our DFT code, revPBE+D3 DFPT Γ-point phonons, permittivity and Born charges with their ground state (14 atoms, 7×7×7 k-mesh, 8×8×8 k-mesh for the field's response in a reduced basis, spin-polarised): 12 min on 16 vCPUs (Intel Xeon)", "notes_on_the_results": {"notes": ["In revPBE+D3, whose gaps are usually too narrow, the least direct gap is only 0.68 eV, so the index and the figures that follow from it may be too large."]}}], "meta-GGAs": [{"method": "r²SCAN+D3, with HSE06's ε∞", "program": "our DFT code", "structure_from": "r²SCAN+D3", "calculation": "the dielectric response", "magnetic_order_of_its_ground_state": "ferrimagnetic", "caution": "Some of these results are doubtful; see the notes after them.", "values": {"static permittivity": 10.4}, "vCPU_hours": 0.99, "longest_run": "Our DFT code, r²SCAN+D3 single point with Berry-phase polarisation (14 atoms, 5×5×5 k-mesh, spin-polarised): 82 s on 4 vCPUs (AMD EPYC)", "time_is_shared_with": ["HSE06"]}, {"method": "r²SCAN+D4, with HSE06's ε∞", "program": "our DFT code", "structure_from": "r²SCAN+D4", "calculation": "the dielectric response", "magnetic_order_of_its_ground_state": "ferrimagnetic", "values": {"static permittivity": 10.4}, "vCPU_hours": 1.8, "longest_run": "Our DFT code, r²SCAN+D4 single point with Berry-phase polarisation (14 atoms, 5×5×5 k-mesh, spin-polarised): 4.6 min on 4 vCPUs (AMD EPYC)", "time_is_shared_with": ["HSE06"]}, {"method": "r²SCAN+rVV10, with HSE06's ε∞", "program": "our DFT code", "structure_from": "r²SCAN+rVV10", "calculation": "the dielectric response", "magnetic_order_of_its_ground_state": "ferrimagnetic", "values": {"static permittivity": 10.4}, "vCPU_hours": 2.4, "longest_run": "Our DFT code, r²SCAN+rVV10 single point with Berry-phase polarisation (14 atoms, 5×5×5 k-mesh, spin-polarised): 3.6 min on 4 vCPUs (AMD EPYC)", "time_is_shared_with": ["HSE06"]}, {"method": "r²SCAN, with HSE06's ε∞", "program": "our DFT code", "structure_from": "r²SCAN", "calculation": "the dielectric response", "magnetic_order_of_its_ground_state": "ferrimagnetic", "values": {"static permittivity": 10.4}, "vCPU_hours": 2.3, "longest_run": "Our DFT code, r²SCAN single point with Berry-phase polarisation (14 atoms, 5×5×5 k-mesh, spin-polarised): 5.0 min on 4 vCPUs (AMD EPYC)", "time_is_shared_with": ["HSE06"]}], "functionals with a Hubbard U": [{"method": "PBE+U", "program": "our DFT code", "structure_from": "PBE+U", "calculation": "the dielectric response", "magnetic_order_of_its_ground_state": "ferrimagnetic", "qualified_as": {"refractive index": "of the electrons alone, at long wavelengths", "birefringence": "of the electrons alone, at long wavelengths; in size"}, "values": {"static permittivity": 11.0, "electronic permittivity": 5.73, "refractive index": 2.39, "birefringence": 0.0}, "vCPU_hours": 1.0, "longest_run": "Our DFT code, PBE+U DFPT Γ-point phonons, permittivity and Born charges with their ground state (14 atoms, 5×5×5 k-mesh, spin-polarised): 3.8 min on 16 vCPUs (AMD EPYC)"}, {"method": "PBEsol+U", "program": "our DFT code", "relaxed_again_from": "r²SCAN+U", "calculation": "the dielectric response", "magnetic_order_of_its_ground_state": "ferrimagnetic", "qualified_as": {"static permittivity": "on the crystal relaxed again in that, with a U of 3.32 eV on Co and 2.8 eV on Cr", "electronic permittivity": "on the crystal relaxed again in that, with a U of 3.32 eV on Co and 2.8 eV on Cr", "refractive index": "of the electrons alone, at long wavelengths, on the crystal relaxed again in that, with a U of 3.32 eV on Co and 2.8 eV on Cr", "birefringence": "of the electrons alone, at long wavelengths, on the crystal relaxed again in that, with a U of 3.32 eV on Co and 2.8 eV on Cr; in size"}, "values": {"static permittivity": 11.2, "electronic permittivity": 6.08, "refractive index": 2.47, "birefringence": 0.0}, "vCPU_hours": 0.62, "longest_run": "Our DFT code, PBEsol+U DFPT Γ-point phonons, permittivity and Born charges with their ground state (14 atoms, 5×5×5 k-mesh, spin-polarised): 1.8 min on 16 vCPUs (AMD EPYC)"}, {"method": "PBEsol+U", "program": "VASP 6.6.1", "relaxed_again_from": "r²SCAN+U", "calculation": "the dielectric response", "magnetic_order_of_its_ground_state": "ferrimagnetic", "qualified_as": {"static permittivity": "on the crystal relaxed again in that", "electronic permittivity": "on the crystal relaxed again in that", "refractive index": "of the electrons alone, at long wavelengths, on the crystal relaxed again in that", "birefringence": "of the electrons alone, at long wavelengths, on the crystal relaxed again in that; in size"}, "notes": ["VASP calculated the response to a field by perturbation theory, and the vibrations at Γ from displacements in PBEsol+U, for the crystal as our DFT code relaxed it, in its magnetic order."], "values": {"static permittivity": 11.0, "electronic permittivity": 5.95, "refractive index": 2.44, "birefringence": 0.0}}, {"method": "r²SCAN+U with independent particles and r²SCAN+U's gap", "program": "our DFT code", "structure_from": "r²SCAN+U", "calculation": "an absorption spectrum", "magnetic_order_of_its_ground_state": "ferrimagnetic", "values": {"electronic permittivity": 5.18}, "vCPU_hours": 0.33, "longest_run": "Our DFT code, r²SCAN+U single point with independent-particle optics (14 atoms, 7×7×7 k-mesh, 66 empty bands, spin-polarised): 4.5 min on 4 vCPUs (AMD EPYC)", "time_is_shared_with": ["r²SCAN+U with independent particles and r²SCAN+U's gap, at 589 nm", "r²SCAN+U with independent particles and r²SCAN+U's gap, at long wavelengths"]}, {"method": "r²SCAN+U with independent particles and r²SCAN+U's gap, at 589 nm", "program": "our DFT code", "structure_from": "r²SCAN+U", "calculation": "an absorption spectrum", "magnetic_order_of_its_ground_state": "ferrimagnetic", "qualified_as": {"birefringence": "in size"}, "values": {"refractive index": 2.43, "birefringence": 0.0}, "vCPU_hours": 0.33, "longest_run": "Our DFT code, r²SCAN+U single point with independent-particle optics (14 atoms, 7×7×7 k-mesh, 66 empty bands, spin-polarised): 4.5 min on 4 vCPUs (AMD EPYC)", "time_is_shared_with": ["r²SCAN+U with independent particles and r²SCAN+U's gap", "r²SCAN+U with independent particles and r²SCAN+U's gap, at long wavelengths"]}, {"method": "r²SCAN+U with independent particles and r²SCAN+U's gap, at long wavelengths", "program": "our DFT code", "structure_from": "r²SCAN+U", "calculation": "an absorption spectrum", "magnetic_order_of_its_ground_state": "ferrimagnetic", "qualified_as": {"birefringence": "in size"}, "values": {"refractive index": 2.28, "birefringence": 0.0}, "vCPU_hours": 0.33, "longest_run": "Our DFT code, r²SCAN+U single point with independent-particle optics (14 atoms, 7×7×7 k-mesh, 66 empty bands, spin-polarised): 4.5 min on 4 vCPUs (AMD EPYC)", "time_is_shared_with": ["r²SCAN+U with independent particles and r²SCAN+U's gap", "r²SCAN+U with independent particles and r²SCAN+U's gap, at 589 nm"]}, {"method": "r²SCAN+U, with HSE06's ε∞", "program": "our DFT code", "structure_from": "r²SCAN+U", "calculation": "the dielectric response", "magnetic_order_of_its_ground_state": "ferrimagnetic", "values": {"static permittivity": 9.83}, "vCPU_hours": 2.1, "longest_run": "Our DFT code, r²SCAN+U single point with Berry-phase polarisation (14 atoms, 5×5×5 k-mesh, spin-polarised): 4.3 min on 4 vCPUs (AMD EPYC)", "time_is_shared_with": ["HSE06"]}], "hybrid functionals": [{"method": "B3LYP", "program": "our DFT code", "structure_from": "B3LYP", "calculation": "the dielectric response", "magnetic_order_of_its_ground_state": "ferrimagnetic", "qualified_as": {"refractive index": "of the electrons alone, at long wavelengths", "birefringence": "of the electrons alone, at long wavelengths; in size"}, "values": {"static permittivity": 10.5, "electronic permittivity": 4.9, "refractive index": 2.21, "birefringence": 0.0}, "vCPU_hours": 1.7, "longest_run": "Our DFT code, B3LYP DFPT Γ-point phonons with their ground state (14 atoms, 3×3×3 k-mesh, spin-polarised): 4.4 min on 16 vCPUs (AMD EPYC)"}, {"method": "HSE06", "program": "our DFT code", "structure_from": "r²SCAN+U", "calculation": "the dielectric response", "magnetic_order_of_its_ground_state": "ferrimagnetic", "qualified_as": {"electronic permittivity": "on the structure from r²SCAN+U", "refractive index": "on the structure from r²SCAN+U, of the electrons alone, at long wavelengths", "birefringence": "on the structure from r²SCAN+U, of the electrons alone, at long wavelengths; in size"}, "values": {"electronic permittivity": 4.7, "refractive index": 2.17, "birefringence": 0.0}, "vCPU_hours": 0.51, "longest_run": "Our DFT code, HSE06 DFPT permittivity and Born charges with their ground state (14 atoms, 3×3×3 k-mesh, spin-polarised): 98 s on 16 vCPUs (Intel Xeon)", "time_is_shared_with": ["r²SCAN+U, with HSE06's ε∞"]}, {"method": "HSE06", "program": "our DFT code", "structure_from": "HSE06", "calculation": "the dielectric response", "magnetic_order_of_its_ground_state": "ferrimagnetic", "qualified_as": {"refractive index": "of the electrons alone, at long wavelengths", "birefringence": "of the electrons alone, at long wavelengths; in size"}, "values": {"static permittivity": 9.81, "electronic permittivity": 4.69, "refractive index": 2.17, "birefringence": 0.0}, "vCPU_hours": 2.3, "longest_run": "Our DFT code, HSE06 DFPT Γ-point phonons with their ground state (14 atoms, 3×3×3 k-mesh, spin-polarised): 7.5 min on 16 vCPUs (Intel Xeon)"}, {"method": "HSE06", "program": "our DFT code", "structure_from": "r²SCAN", "calculation": "the dielectric response", "magnetic_order_of_its_ground_state": "ferrimagnetic", "qualified_as": {"electronic permittivity": "on the structure from r²SCAN", "refractive index": "on the structure from r²SCAN, of the electrons alone, at long wavelengths", "birefringence": "on the structure from r²SCAN, of the electrons alone, at long wavelengths; in size"}, "values": {"electronic permittivity": 4.72, "refractive index": 2.17, "birefringence": 0.0}, "vCPU_hours": 0.62, "longest_run": "Our DFT code, HSE06 DFPT permittivity and Born charges with their ground state (14 atoms, 3×3×3 k-mesh, spin-polarised): 94 s on 16 vCPUs (Intel Xeon)", "time_is_shared_with": ["r²SCAN, with HSE06's ε∞"]}, {"method": "HSE06", "program": "our DFT code", "structure_from": "r²SCAN+rVV10", "calculation": "the dielectric response", "magnetic_order_of_its_ground_state": "ferrimagnetic", "qualified_as": {"electronic permittivity": "on the structure from r²SCAN+rVV10", "refractive index": "on the structure from r²SCAN+rVV10, of the electrons alone, at long wavelengths", "birefringence": "on the structure from r²SCAN+rVV10, of the electrons alone, at long wavelengths; in size"}, "values": {"electronic permittivity": 4.74, "refractive index": 2.18, "birefringence": 0.0}, "vCPU_hours": 0.85, "longest_run": "Our DFT code, HSE06 DFPT permittivity and Born charges with their ground state (14 atoms, 3×3×3 k-mesh, spin-polarised): 2.6 min on 16 vCPUs (Intel Xeon)", "time_is_shared_with": ["r²SCAN+rVV10, with HSE06's ε∞"]}, {"method": "HSE06", "program": "our DFT code", "structure_from": "r²SCAN+D3", "calculation": "the dielectric response", "magnetic_order_of_its_ground_state": "ferrimagnetic", "qualified_as": {"electronic permittivity": "on the structure from r²SCAN+D3", "refractive index": "on the structure from r²SCAN+D3, of the electrons alone, at long wavelengths", "birefringence": "on the structure from r²SCAN+D3, of the electrons alone, at long wavelengths; in size"}, "values": {"electronic permittivity": 4.74, "refractive index": 2.18, "birefringence": 0.0}, "vCPU_hours": 0.34, "longest_run": "Our DFT code, HSE06 DFPT permittivity and Born charges with their ground state (14 atoms, 3×3×3 k-mesh, spin-polarised): 54 s on 16 vCPUs (AMD EPYC)", "time_is_shared_with": ["r²SCAN+D3, with HSE06's ε∞"]}, {"method": "HSE06", "program": "our DFT code", "structure_from": "r²SCAN+D4", "calculation": "the dielectric response", "magnetic_order_of_its_ground_state": "ferrimagnetic", "qualified_as": {"electronic permittivity": "on the structure from r²SCAN+D4", "refractive index": "on the structure from r²SCAN+D4, of the electrons alone, at long wavelengths", "birefringence": "on the structure from r²SCAN+D4, of the electrons alone, at long wavelengths; in size"}, "values": {"electronic permittivity": 4.74, "refractive index": 2.18, "birefringence": 0.0}, "vCPU_hours": 0.59, "longest_run": "Our DFT code, HSE06 DFPT permittivity and Born charges with their ground state (14 atoms, 3×3×3 k-mesh, spin-polarised): 96 s on 16 vCPUs (AMD EPYC)", "time_is_shared_with": ["r²SCAN+D4, with HSE06's ε∞"]}, {"method": "HSE06+D3", "program": "our DFT code", "structure_from": "HSE06+D3", "calculation": "the dielectric response", "magnetic_order_of_its_ground_state": "ferrimagnetic", "qualified_as": {"refractive index": "of the electrons alone, at long wavelengths", "birefringence": "of the electrons alone, at long wavelengths; in size"}, "caution": "Some of these results are doubtful; see the notes after them.", "values": {"static permittivity": 9.65, "electronic permittivity": 4.72, "refractive index": 2.17, "birefringence": 0.0}, "vCPU_hours": 2.5, "longest_run": "Our DFT code, HSE06+D3 DFPT Γ-point phonons with their ground state (14 atoms, 3×3×3 k-mesh, spin-polarised): 8.3 min on 16 vCPUs (AMD EPYC)"}, {"method": "HSEsol", "program": "our DFT code", "structure_from": "HSEsol", "calculation": "the dielectric response", "magnetic_order_of_its_ground_state": "ferrimagnetic", "qualified_as": {"refractive index": "of the electrons alone, at long wavelengths", "birefringence": "of the electrons alone, at long wavelengths; in size"}, "values": {"static permittivity": 9.8, "electronic permittivity": 4.84, "refractive index": 2.2, "birefringence": 0.0}, "vCPU_hours": 1.3, "longest_run": "Our DFT code, HSEsol DFPT Γ-point phonons with their ground state (14 atoms, 3×3×3 k-mesh, spin-polarised): 3.7 min on 16 vCPUs (AMD EPYC)"}, {"method": "PBE0", "program": "our DFT code", "structure_from": "PBE0", "calculation": "the dielectric response", "magnetic_order_of_its_ground_state": "ferrimagnetic", "qualified_as": {"refractive index": "of the electrons alone, at long wavelengths", "birefringence": "of the electrons alone, at long wavelengths; in size"}, "values": {"static permittivity": 9.77, "electronic permittivity": 4.66, "refractive index": 2.16, "birefringence": 0.0}, "vCPU_hours": 1.4, "longest_run": "Our DFT code, PBE0 DFPT Γ-point phonons with their ground state (14 atoms, 3×3×3 k-mesh, spin-polarised): 3.8 min on 16 vCPUs (AMD EPYC)"}, {"method": "r²SCAN+U with independent particles and HSE06's gap", "program": "our DFT code", "structure_from": "r²SCAN+U", "calculation": "an absorption spectrum", "magnetic_order_of_its_ground_state": "ferrimagnetic", "values": {"electronic permittivity": 4.57}, "vCPU_hours": 0.52, "longest_run": "Our DFT code, r²SCAN+U single point with independent-particle optics (14 atoms, 7×7×7 k-mesh, 66 empty bands, spin-polarised): 4.6 min on 4 vCPUs (AMD EPYC)", "time_is_shared_with": ["r²SCAN+U with independent particles and HSE06's gap, at 589 nm", "r²SCAN+U with independent particles and HSE06's gap, at long wavelengths"]}, {"method": "r²SCAN+U with independent particles and HSE06's gap, at 589 nm", "program": "our DFT code", "structure_from": "r²SCAN+U", "calculation": "an absorption spectrum", "magnetic_order_of_its_ground_state": "ferrimagnetic", "qualified_as": {"birefringence": "in size"}, "values": {"refractive index": 2.2, "birefringence": 0.0}, "vCPU_hours": 0.52, "longest_run": "Our DFT code, r²SCAN+U single point with independent-particle optics (14 atoms, 7×7×7 k-mesh, 66 empty bands, spin-polarised): 4.6 min on 4 vCPUs (AMD EPYC)", "time_is_shared_with": ["r²SCAN+U with independent particles and HSE06's gap", "r²SCAN+U with independent particles and HSE06's gap, at long wavelengths"]}, {"method": "r²SCAN+U with independent particles and HSE06's gap, at long wavelengths", "program": "our DFT code", "structure_from": "r²SCAN+U", "calculation": "an absorption spectrum", "magnetic_order_of_its_ground_state": "ferrimagnetic", "qualified_as": {"birefringence": "in size"}, "values": {"refractive index": 2.14, "birefringence": 0.0}, "vCPU_hours": 0.52, "longest_run": "Our DFT code, r²SCAN+U single point with independent-particle optics (14 atoms, 7×7×7 k-mesh, 66 empty bands, spin-polarised): 4.6 min on 4 vCPUs (AMD EPYC)", "time_is_shared_with": ["r²SCAN+U with independent particles and HSE06's gap", "r²SCAN+U with independent particles and HSE06's gap, at 589 nm"]}], "GW and the Bethe–Salpeter equation": [{"method": "r²SCAN+U with independent particles and G₀W₀'s gap", "program": "Our DFT code; VASP 6.6.1", "structure_from": "r²SCAN+U", "calculation": "an absorption spectrum", "magnetic_order_of_its_ground_state": "ferrimagnetic", "values": {"electronic permittivity": 5.14}}, {"method": "r²SCAN+U with independent particles and G₀W₀'s gap, at 589 nm", "program": "Our DFT code; VASP 6.6.1", "structure_from": "r²SCAN+U", "calculation": "an absorption spectrum", "magnetic_order_of_its_ground_state": "ferrimagnetic", "qualified_as": {"birefringence": "in size"}, "notes": ["A shift to G₀W₀'s gap, with no excitons to draw the absorption back down, tends to make the index and its dispersion too low, most where the gap is wide."], "values": {"refractive index": 2.41, "birefringence": 0.0}}, {"method": "r²SCAN+U with independent particles and G₀W₀'s gap, at long wavelengths", "program": "Our DFT code; VASP 6.6.1", "structure_from": "r²SCAN+U", "calculation": "an absorption spectrum", "magnetic_order_of_its_ground_state": "ferrimagnetic", "qualified_as": {"birefringence": "in size"}, "notes": ["A shift to G₀W₀'s gap, with no excitons to draw the absorption back down, tends to make the index and its dispersion too low, most where the gap is wide."], "values": {"refractive index": 2.27, "birefringence": 0.0}}]}, "without_a_value": [{"methods": ["the dielectric response, on r²SCANh in our DFT code"], "why": "It ran, and gave no value of this that we count. Its report says: A magnet's response isn't set up here in r²SCANh."}, {"methods": ["the dielectric response, on r²SCAN0 in our DFT code"], "why": "It ran, and gave no value of this that we count. Its report says: A magnet's response isn't set up here in r²SCAN0."}, {"methods": ["the dielectric response, on LDA in our DFT code"], "why": "Our set-up doesn't run it: A permittivity needs an insulator, and this crystal has no gap, or almost none. That goes by its ground state in LDA, and not by the real crystal."}, {"methods": ["the dielectric response, on PBEsol in our DFT code"], "why": "It ran, and gave no value of this that we count. Its report says: This tool's values are printed only as calculated, and are too unsure to count as results. In PBEsol the least direct gap is only 0.30 eV, under our limit of 0.3 eV, below which the response to a field may not be converged."}, {"methods": ["the electrons' response (functional: r2scan)"], "why": "Our set-up doesn't run it: The response to a field isn't set up here in r²SCAN for a magnet."}], "notes_on_the_results": {"notes_on_several_methods": [{"methods": ["PBE+D3", "revPBE+D3", "r²SCAN+D3, with HSE06's ε∞", "HSE06 in our DFT code, on the structure from r²SCAN+D3", "HSE06+D3"], "note": "D3's coefficients change steeply with this crystal's size, which may have given it a false cell, energy, modulus or magnetic order."}]}}